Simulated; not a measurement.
{"formula": "HfAl3", "space_group": "I4/mmm", "property": "relaxed structure and formation energy", "method": {"name": "r²SCAN", "program": "dft", "known_error": "On alloys and other crystals with few anions or none in our tests, it missed measured formation enthalpies by 0.05 eV per atom and volumes by 1.5% on average. Its competing phases and elements may have used one too. Put on one zero, their energies agreed within 0.13 meV per atom in nine of ten, but about one magnetic run in fifty ended in another state."}, "notes": ["A learned potential took the relaxation's first steps, and DFT finished it. No distortion of lower symmetry was looked for, except any that an order of spins or orbitals brings, so the crystal may be unstable against one.", "The values with spin–orbit coupling rest on a further run, with no atom moved. All the others leave it out.", "The hull is built from a list of measured and predicted phases of these elements, in the same method. Most of those were relaxed by a learned potential and then loosely by DFT, which in a few left the potential's cell as it was.", "In our tests the cohesive energies of 22 transition metals missed by 0.4 eV per atom on average, and a compound carries its elements' errors in proportion.", "The states at the Fermi level are averaged over about 0.1 eV.", "A label such as Al1 counts that element's sites, in the structure's order.", "The formation energy is relative to hcp Hf and fcc Al.", "The relaxed crystal is itself among the listed phases, one from the Materials Project."], "values": {"formation_energy_eV_per_atom": -0.425, "energy_above_hull_meV_per_atom": 14, "cohesive_energy_eV_per_atom": 4.71, "band_gap_eV": 0.0, "states_at_fermi_level_per_eV_per_atom": 0.29, "unenhanced_sommerfeld_coefficient_mJ_per_K2_per_mol_of_atoms": 0.68, "density_g_per_cm3": 6.33, "volume_Å3_per_atom": 17.02, "magnetic_order": "none", "formation_energy_with_spin_orbit_eV_per_atom": -0.426, "band_gap_with_spin_orbit_eV": 0.0, "states_at_fermi_level_with_spin_orbit_per_eV_per_atom": 0.29, "dimensions_of_bonding": 3, "is_polar": false, "nearest_neighbours_Å": {"Al–Al": 2.77, "Hf–Al": 2.77}, "neighbours": {"Hf": "12 Al (4 at 2.77 and 8 at 2.96 Å) [cuboctahedron]", "Al1": "4 Hf at 2.77 Å and 8 Al at 2.96 Å [cuboctahedron]", "Al2": "8 Al (4 at 2.77 and 4 at 2.96 Å) and 4 Hf at 2.96 Å [cuboctahedron]"}, "shortest_distances_of_other_pairs_Å": {"Hf–Hf": 3.92}, "lowest_mixture_of_other_formulas": [{"formula": "HfAl2", "space_group": "P6_3/mmc", "share_of_atoms": 0.75, "formation_energy_eV_per_atom": -0.512, "structure_is_from": "the Materials Project"}, {"formula": "Al", "share_of_atoms": 0.25}], "energy_above_that_mixture_meV_per_atom": -41}, "structure": {"cell": {"a": 3.921, "c": 8.858}, "sites": [["Hf", "2a", 0, 0, 0], ["Al", "2b", 0, 0, 0.5], ["Al", "4d", 0, 0.5, 0.25]], "relaxed_in": "r²SCAN", "before_relaxation": {"source": "a calculated one from the Materials Project", "space_group": "I4/mmm", "cell": {"a": 3.924, "c": 8.835}, "sites": [["Hf", "2a", 0, 0, 0], ["Al", "2b", 0, 0, 0.5], ["Al", "4d", 0, 0.5, 0.25]]}}, "notes_on_the_results": {"notes": ["The crystal lies 14 meV per atom above another structure of this formula, one from the Materials Project in space group I4/mmm too but with its atoms arranged differently. That structure has a formation energy of −0.439 eV per atom and 16.9 Å³ per atom, and is listed with 8 atoms in its primitive cell. On its own mesh of k-points, that structure's gap is zero in r²SCAN.", "No lower state came from starting with parallel or opposed spins."]}, "run_times": {"relaxation_and_ground_state": ["The learned potential PET-MAD, first guess at the structure, which DFT may not use (4 atoms): 14 s on 4 vCPUs (AMD EPYC).", "r²SCAN single point, 7 runs: from 5 s (4 atoms, 128 k-points, spin-polarised) to 10 s (8 atoms, 256 k-points, spin-polarised, light settings) on 4 vCPUs (AMD EPYC), summing to 50 s.", "r²SCAN relaxation (4 atoms, 600 k-points, 5 steps): 7 s on 4 vCPUs (AMD EPYC).", "r²SCAN relaxation (4 atoms, 3,200 k-points, 5 steps): 11 s on 16 vCPUs (AMD EPYC).", "r²SCAN single point with band energies (4 atoms, 600 k-points, bands at 278 k-points): 7 s on 4 vCPUs (AMD EPYC).", "r²SCAN single point with density of states (4 atoms, 2,025 k-points): 9 s on 4 vCPUs (AMD EPYC).", "r²SCAN+SOC single point with density of states (4 atoms, 2,025 k-points): 11 s on 16 vCPUs (AMD EPYC).", "Together these used 12 vCPU-minutes."]}}